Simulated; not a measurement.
{"formula": "Ba(AsF6)(BF4)", "space_group": "Pnma", "property": "effective masses", "method": {"name": "r²SCAN without spin–orbit coupling or phonons, as the bare bands' conductivity masses, averaged over each edge's carriers at 300 K", "program": "The DFT code and BoltzTraP2 26.3.1", "known_error": "We have no test on bands as narrow as its holes', whose masses depend strongly on the functional, and whose real carriers often hop as small polarons, while in our tests the electrons' masses of 12 semiconductors were 8% off HSE06's."}, "notes": ["A carrier's mass is the harmonic mean over directions.", "The distance to the next band is the least at one k-point, among the states within 0.1 eV of the edge.", "A density-of-states mass gives the effective density of states at 300 K, and can lie under the conductivity mass where a band isn't parabolic.", "Values are capped at 50 mₑ. A heavier mass is only rough, and the interpolation's noise can make it far too light.", "The remaining notes are on the crystal's structure and ground state.", "A crystal with this formula and space group has been made, but this one began from another, predicted structure, and needn't have the same arrangement of atoms.", "The gap of a halide in r²SCAN is typically 25 to 35% too narrow, by our tests."], "caution": "The crystal's structure or ground state is in some doubt; see the notes after the results.", "structure": {"cell": {"a": 10.522, "b": 6.344, "c": 11.95}, "sites": [["Ba", "4c", 0.2372, 0.25, 0.1106], ["B", "4c", 0.3603, 0.25, 0.4281], ["As", "4c", 0.4817, 0.25, 0.801], ["F", "4c", 0.077, 0.25, 0.815], ["F", "4c", 0.3865, 0.25, 0.9203], ["F", "4c", 0.3245, 0.25, 0.3153], ["F", "4c", 0.4927, 0.25, 0.4353], ["F", "8d", 0.0756, 0.0551, 0.6368], ["F", "8d", 0.1151, 0.5554, 0.2428], ["F", "8d", 0.1887, 0.5709, 0.9807]], "relaxed_in": "r²SCAN", "starting_structure": "a calculated one from the Open Quantum Materials Database"}, "values": {"electron_mass_mₑ": 1.4, "electron_masses_by_direction_mₑ": {"along b": 1.4, "along c": 1.4, "along a": 1.4}, "electron_density_of_states_mass_mₑ": 1.3, "effective_density_of_conduction_states_at_300_K_per_cm3": 3.8e+19, "conduction_bottom_at": "Γ", "distance_to_the_next_conduction_band_eV": 0.17, "hole_mass_mₑ": "over 50", "hole_masses_by_direction_mₑ": {"along b": 18, "along a": "over 50", "along c": "over 50"}, "hole_density_of_states_mass_mₑ": 19, "effective_density_of_valence_states_at_300_K_per_cm3": 2.1e+21, "valence_top_at": "Γ", "distance_to_the_next_valence_band_eV": 0.0}, "ground_state": {"method": "r²SCAN", "program": "dft", "energy_above_hull_meV_per_atom": 0, "magnetic_order": "none"}, "notes_on_the_results": {"notes": ["Holes, whose edge lies at Γ: 18.0 mₑ along b, 480 along a and 560 along c, with a harmonic mean of 50. Their density-of-states mass, with all bands and valleys, is 19.0 mₑ. At the edge's own wavevector, the next band lies 0.01 eV lower. Among the states within 0.1 eV of the edge, that vertical distance falls to zero.", "The remaining notes are on the crystal's structure and ground state.", "The crystal's relaxation moved far from the starting structure."]}, "run_times": {"this_property": ["r²SCAN single point with band energies, 6 runs (52 atoms, 12 k-points): from 18 s (bands at 20 k-points) to 2.1 min (bands at 320 k-points) on 16 vCPUs (AMD EPYC), summing to 6.0 min.", "BoltzTraP2, band interpolation and Boltzmann transport (52 atoms, 24 bands, 220 irreducible k-points): 10 s on 4 vCPUs (AMD EPYC).", "Together these used 96 vCPU-minutes."]}}